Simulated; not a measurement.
{"formula": "Tl3Cu2PdF9", "space_group": "C2", "property": "Bader charges", "method": {"name": "r²SCAN+U (U = 3 eV on Cu), with Bader's analysis of the density", "program": "our DFT code", "known_error": "In our tests on over 100 crystals, our DFT code's and VASP's mean charges of an element differed by 0.01 e in the median, and by about 0.3 e at most, in perchlorates, where our DFT code's match a calculation with all the electrons."}, "notes": ["A Bader charge is not an oxidation state: in a salt it's usually smaller, and in an alloy it also counts how the atoms share the space.", "Our own script averages the atoms' charges, and gives any maximum of the density on a bond between two like atoms of a non-metal or metalloid to those atoms.", "The values leave out spin–orbit coupling.", "The remaining notes are on the crystal's structure and ground state.", "r²SCAN+U can choose the wrong magnetic order, or give one to a crystal that really has none.", "Where Cu is beyond divalent, the gap and the moments can be false: r²SCAN with a U gave both to LaCuO₃, whose films are paramagnetic metals (Wang et al., arXiv:2504.07369, 2025).", "With a U, an order of the d orbitals can distort a crystal far more than it really does."], "caution": "The crystal's structure or ground state is in some doubt; see the notes after the results.", "structure": {"cell": {"a": 10.113, "b": 6.002, "c": 7.268, "beta": 92.19}, "sites": [["Tl", "2a", 0, 0, 0], ["Tl", "4c", 0.1685, 0.4814, 0.6684], ["Cu", "4c", 0.1626, 0.4927, 0.1622], ["Pd", "2b", 0, 0.9716, 0.5], ["F", "2a", 0, 0.5054, 0], ["F", "4c", 0.0794, 0.2247, 0.3315], ["F", "4c", 0.0879, 0.715, 0.3184], ["F", "4c", 0.1782, 0.9849, 0.6765], ["F", "4c", 0.2387, 0.279, 0.0061]], "relaxed_in": "r²SCAN+U (U = 3 eV on Cu)", "starting_structure": "a calculated one from the Alexandria database"}, "values": {"mean_charges_e": {"Tl": 0.89, "Cu": 1.42, "Pd": 1.3, "F": -0.76}, "mean_basin_volumes_Å3": {"Tl": 25.0, "Cu": 8.9, "Pd": 14.0, "F": 12.6}}, "ground_state": {"method": "r²SCAN+U", "program": "our DFT code", "energy_above_hull_meV_per_atom": 13, "magnetic_order": "antiferromagnetic"}, "notes_on_the_results": {"notes": ["The remaining notes are on the crystal's structure and ground state.", "The crystal's relaxation began in space group P-3m1 with 15 atoms in the primitive cell, and didn't keep that symmetry.", "The crystal has moments on Pd, which has no U, and in our tests on such compounds the gap in r²SCAN+U was typically a third of HSE06's."]}, "run_times": {"this_property": ["Our DFT code, r²SCAN+U single point with Bader charges (30 atoms, 98 k-points, spin-polarised): 2.5 min on 16 vCPUs (Intel Xeon)."]}}